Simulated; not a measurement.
{"formula": "CsErTa6Br18", "space_group": "P-31c", "property": "electric field gradients and quadrupole couplings", "method": {"name": "r²SCAN+rVV10", "program": "our DFT code", "known_error": "In our tests on 74 crystals, 83 quadrupole couplings of various elements lay typically 10% from the measured ones, and within 25% four times in five, though small ones can be far off."}, "notes": ["The gradients are for atoms at rest. Vzz is the tensor's principal value of largest size. A coupling is the size of eQVzz/h, for the isotope's tabulated quadrupole moment Q (Stone, IAEA, INDC(NDS)-0833, 2021). A site's number counts its element's sites in the structure's order.", "Spin–orbit coupling is left out, which can move the gradients at and beside Ta. In our tests it moved some heavy elements' by next to nothing, and Bi's in Bi₂Se₃ by over half.", "Any hyperfine field from the 4f moments of Er is left out.", "The remaining notes are on the crystal's structure and ground state.", "Er is calculated as trivalent, with its 4f electrons held in the core, so their moment and levels are left out. Its PAW file is pslibrary's, regenerated with an added f projector that was set by agreement with VASP.", "The gap of a halide in r²SCAN+rVV10 is typically 25 to 35% too narrow, by our tests.", "The ground state's values with spin–orbit coupling are our DFT code's without it, plus the changes that VASP finds in r²SCAN, since our DFT code can't add it with our PAW files that hold 4f electrons in the core."], "caution": "Some of these results are doubtful; see the notes after them.", "structure": {"cell": {"a": 9.666, "c": 18.075}, "sites": [["Cs", "2c", "1/3", "2/3", 0.25], ["Er", "2d", "2/3", "1/3", 0.25], ["Ta", "12i", 0.0371, 0.188, 0.565], ["Br", "12i", 0.0448, 0.235, 0.338], ["Br", "12i", 0.0823, 0.4499, 0.6615], ["Br", "12i", 0.1444, 0.4237, 0.0009]], "relaxed_in": "r²SCAN+rVV10", "starting_structure": "a calculated one from the Materials Project"}, "values": {"sites": {"Cs": {"Vzz_1e21_V_per_m2": 3.06, "asymmetry": 0.0, "isotope": "133Cs", "quadrupole_coupling_size_MHz": 0.254, "highest_NQR_line_MHz": 0.054}, "Er": {"Vzz_1e21_V_per_m2": null}, "Ta": {"Vzz_1e21_V_per_m2": -4.89, "asymmetry": 0.21, "isotope": "181Ta", "quadrupole_coupling_size_MHz": 375, "highest_NQR_line_MHz": 79.9}, "Br1": {"Vzz_1e21_V_per_m2": -22.2, "asymmetry": 0.84, "Vzz_axis": "at 88° to its shortest bond (to Ta)", "isotope": "79Br", "quadrupole_coupling_size_MHz": 166, "highest_NQR_line_MHz": 92.2}, "Br2": {"Vzz_1e21_V_per_m2": 20.5, "asymmetry": 0.44, "Vzz_axis": "at 31° to its shortest bond (to Er)", "isotope": "79Br", "quadrupole_coupling_size_MHz": 153, "highest_NQR_line_MHz": 78.9}, "Br3": {"Vzz_1e21_V_per_m2": -22.6, "asymmetry": 0.77, "Vzz_axis": "at 89° to its shortest bond (to Ta)", "isotope": "79Br", "quadrupole_coupling_size_MHz": 169, "highest_NQR_line_MHz": 92.3}}}, "ground_state": {"method": "r²SCAN+rVV10", "program": "our DFT code", "energy_above_hull_meV_per_atom": 0, "magnetic_order_without_4f_moments": "none"}, "notes_on_the_results": {"notes": ["In 10²¹ V/m², Vzz comes out as −1.45 (asymmetry 0.00) at Er. That isn't given as a value, since the 4f electrons are frozen as a round shell, which leaves out their own gradient.", "By Löwdin's projections, Br1's p orbital along the axis of Vzz holds 1.88 electrons, and the two across it 1.68 each on average; Br2's p orbital along the axis of Vzz holds 1.71 electrons, and the two across it 1.87 each on average; Br3's p orbital along the axis of Vzz holds 1.88 electrons, and the two across it 1.68 each on average. These counts move charge from anions to cations, so they compare only between sites with like neighbours, and to about 0.03 electron. In our tests such counts followed large changes of a gradient, but not always those of about 10%.", "Where the asymmetry is near 1, Vzz's sign and axis say little."]}, "run_times": {"this_property": ["Our DFT code, r²SCAN+rVV10 single point with electric field gradients (52 atoms, 32 k-points): 45 s on 16 vCPUs (AMD EPYC).", "Our DFT code, r²SCAN+rVV10 single point (52 atoms, 32 k-points): 72 s on 16 vCPUs (AMD EPYC).", "Together these used 31 vCPU-minutes."]}}